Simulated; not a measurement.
{"formula": "BaAg2SnS4", "space_group": "I222", "property": "vacancy", "of": {"defect": "Ag vacancy", "charge": 0}, "method": {"name": "r²SCAN supercell, relaxed in a fixed cell", "program": "dft", "known_error": "In 25 pure metals the vacancy's energy was 0.3 eV from the measured one on average and up to 1.1 eV off, and five vacancies other than O's in compounds with a gap were 0.2 to 1.1 eV too low; no alloy or metallic compound was checked, and of magnetic compounds only two oxides, whose O vacancies were 0.3 and 0.9 eV too high."}, "notes": ["It is in a supercell of 64 atoms that repeats every 12.9 Å.", "In the compound the chemical potential of Ag is at most its element's, and wherever it is lower, the vacancy costs less by as much.", "This functional tends to spread holes that may really be localised, with a distortion and a deep level, and no starting structure was made to localise a single one.", "Only the neutral defect was calculated, though in a crystal with a gap a charged one may cost less.", "The values leave out spin–orbit coupling.", "The remaining notes are on the crystal's structure and ground state.", "r²SCAN puts Cu's and Ag's filled d levels too high, so such a compound's gap is typically 0.6 to 1.1 eV too narrow, and can close."], "caution": "Some of these results are doubtful; see the notes after them.", "values": {"formation_energy_with_its_atom_put_in_its_element_eV": 0.21, "the_same_with_no_atom_moved_eV": 0.4, "element_as": "fcc Ag (space group Fm-3m)", "change_of_net_moment_muB": null}, "structure": {"cell": {"a": 6.862, "b": 7.232, "c": 8.188}, "sites": [["Ag", "4i", 0, 0, 0.3134], ["Ba", "2b", 0.5, 0, 0], ["Sn", "2d", 0, 0.5, 0], ["S", "8k", 0.2031, 0.3088, 0.1701]], "relaxed_in": "r²SCAN", "starting_structure": "a measured one from the Crystallography Open Database"}, "ground_state": {"method": "r²SCAN", "program": "dft", "energy_above_hull_meV_per_atom": 0, "magnetic_order": "none"}, "notes_on_the_results": {"notes": ["Relaxing moves the nearest atoms: 4 S by 0.02 Å outwards.", "It has no moment in this cell, where both spins share an odd number of electrons equally, though a lone vacancy would have at least one unpaired. The crystal's gap in r²SCAN is 0.82 eV, and the vacancy leaves 1.0 holes in the valence band or near it. Electrons or holes crowd the band of so small a cell, and an estimate of that, 0.27 eV, has been taken off the energy. Even so, the vacancy's energy can lie 0.5 eV from a lone one's.", "A learned potential (PET-OMat) gave DFT its first guess. It also pushed the atoms around this vacancy to look for other minima, and the lowest that it reached in that way led DFT to a higher form. Also relaxed: the same site from a pushed guess, 0.13 eV higher (its largest move is Ag's 1.51 Å and its shortest new contact is Ag–S at 2.71 Å)."]}, "run_times": {"this_property": ["The learned potential PET-OMat, relaxations of a supercell with a vacancy (63 atoms, 1 defect position): 39 s on 16 vCPUs (AMD EPYC).", "r²SCAN relaxation in a fixed cell, 2 runs (2×2×2 k-mesh): 1.9 min (63 atoms, 5 steps) and 6.3 min (64 atoms, 4 steps) on 4 vCPUs.", "r²SCAN relaxation in a fixed cell (63 atoms, 2×2×2 k-mesh, 5 steps): 32 s on 16 vCPUs (Intel Xeon).", "r²SCAN single point, 4 runs (63 atoms): from 82 s (2×2×2 k-mesh) to 7.4 min (2×2×2 k-mesh, spin-polarised) on 4 vCPUs, summing to 15 min.", "r²SCAN single point, 4 runs: from 43 s (63 atoms, 2×2×2 k-mesh, spin-polarised) to 2.4 min (63 atoms, 3×3×3 k-mesh) on 16 vCPUs (Intel Xeon), summing to 5.3 min.", "Together these used 3.3 vCPU-hours.", "Its runs, timed or not, include those on the perfect crystal, but not any shared ones behind its element's energy."]}}